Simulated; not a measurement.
{"formula": "Ni3TeO6", "space_group": "R3", "property": "electric field gradients and quadrupole couplings", "method": {"name": "r²SCAN+U (U = 2.4 eV on Ni)", "program": "our DFT code", "known_error": "In our tests on 74 crystals, none a known magnet or with a U, 83 quadrupole couplings lay typically 10% from the measured ones, but small ones can be far off, and in four salts with nearly degenerate d orbitals Fe's Mössbauer splittings were mostly 1.6 to 3 times too large."}, "notes": ["The gradients are for atoms at rest. Vzz is the tensor's principal value of largest size. A coupling is the size of eQVzz/h, for the isotope's tabulated quadrupole moment Q (Stone, IAEA, INDC(NDS)-0833, 2021). A site's number counts its element's sites in the structure's order.", "Spin–orbit coupling is left out, which can move the gradients at and beside Te. In our tests it moved some heavy elements' by next to nothing, and Bi's in Bi₂Se₃ by over half.", "The gradients are those of the magnetic state, whose order, uneven filling of the orbitals or slight distortion can give a site a gradient or an asymmetry that the structure's symmetry forbids. Where it makes a site's atoms differ, the largest is given. An NQR line leaves out the hyperfine field of that order, which would split it.", "The remaining notes are on the crystal's structure and ground state.", "In our tests on oxides of divalent Mn or Ni, the gap in r²SCAN with a U was mostly too narrow, by up to 1.8 eV.", "r²SCAN+U can choose the wrong magnetic order, or give one to a crystal that really has none."], "caution": "Some of these results are doubtful; see the notes after them.", "structure": {"cell": {"a": 5.117, "c": 13.805}, "sites": [["Ni", "3a", 0, 0, 0], ["Ni", "3a", 0, 0, 0.2025], ["Ni", "3a", 0, 0, 0.4933], ["Te", "3a", 0, 0, 0.694], ["O", "9b", 0.0308, 0.6916, 0.764], ["O", "9b", 0.0405, 0.3706, 0.2694]], "relaxed_in": "r²SCAN+U (U = 2.4 eV on Ni)", "starting_structure": "a measured one from the Crystallography Open Database"}, "values": {"sites": {"Ni1": {"Vzz_1e21_V_per_m2": 0.0}, "Ni2": {"Vzz_1e21_V_per_m2": 0.029, "asymmetry": 0.0, "isotope": "61Ni", "quadrupole_coupling_size_MHz": 0.112, "highest_NQR_line_MHz": 0.056}, "Ni3": {"Vzz_1e21_V_per_m2": 0.43, "asymmetry": 0.0, "isotope": "61Ni", "quadrupole_coupling_size_MHz": 1.69, "highest_NQR_line_MHz": 0.847}, "Te": {"Vzz_1e21_V_per_m2": 0.86, "asymmetry": 0.0}, "O1": {"Vzz_1e21_V_per_m2": 11.2, "asymmetry": 0.43, "Vzz_axis": "towards a neighbouring Te", "isotope": "17O", "quadrupole_coupling_size_MHz": 6.95, "highest_NQR_line_MHz": 2.02}, "O2": {"Vzz_1e21_V_per_m2": 9.03, "asymmetry": 0.58, "Vzz_axis": "towards a neighbouring Te", "isotope": "17O", "quadrupole_coupling_size_MHz": 5.59, "highest_NQR_line_MHz": 1.59}}}, "ground_state": {"method": "r²SCAN+U", "program": "our DFT code", "energy_above_hull_meV_per_atom": 0, "magnetic_order": "antiferromagnetic"}, "notes_on_the_results": {"notes": ["By Löwdin's projections, O1's p orbital along the axis of Vzz holds 1.52 electrons, and the two across it 1.82 each on average; O2's p orbital along the axis of Vzz holds 1.55 electrons, and the two across it 1.81 each on average. These counts move charge from anions to cations, so they compare only between sites with like neighbours, and to about 0.03 electron. They can explain a change of tens of percent in a gradient, but no smaller one.", "At Ni1, Vzz is under 0.005 in size, and is counted as zero.", "The gradient at Ni2 and Ni3 is less sure than the known error says. In our repeats of gradients over 0.3 × 10²¹ V/m² that passed our other checks, our DFT code's and VASP's sizes differed by over a quarter at 17 of 48 sites of Ni and 12 of 44 of Ir, against 4% of all others.", "The remaining notes are on the crystal's structure and ground state.", "Learned potentials relaxed some other structures of this formula and put them higher, and DFT didn't calculate them, so one may still be lower."]}, "run_times": {"this_property": ["Our DFT code, r²SCAN+U single point with electric field gradients (20 atoms, 256 k-points, spin-polarised): 20 s on 16 vCPUs (AMD EPYC).", "Our DFT code, r²SCAN+U single point (20 atoms, 256 k-points, spin-polarised): 54 s on 16 vCPUs (Intel Xeon).", "Together these used 20 vCPU-minutes."]}}